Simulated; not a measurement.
{"formula": "Ca2Au6Ge3", "space_group": "P-62m", "property": "electron–phonon coupling and superconductivity", "method": {"name": "An attempt at harmonic phonons and their coupling to the electrons by linear response in r²SCAN, without spin–orbit coupling, and then at the isotropic Eliashberg equations, with an assumed μ* of 0.13, the conventional value (arXiv:cond-mat/9604124), which we take at the phonons' root mean square energy", "program": "dft", "known_error": "In our tests, several metals that have been made had an imaginary phonon in PBEsol, and of the 48 that didn't, three had one in r²SCAN."}, "notes": ["The DFT code relaxed the crystal again in r²SCAN, where its volume is the same. Linear response gave its harmonic phonons and their coupling to the electrons, on a mesh that stands for a supercell 15 Å wide. The electrons' smearing of 0.4 eV, with which the phonons were calculated, can hide a weak charge-density wave. For the sums over the Fermi surface, the phonons and their coupling were interpolated onto a much denser mesh.", "Spin–orbit coupling is left out, which may matter with Au."], "caution": "Some of these results are doubtful; see the notes after them.", "structure": {"cell": {"a": 7.697, "c": 4.44}, "sites": [["Ca", "2c", "1/3", "2/3", 0], ["Au", "3f", 0.2122, 0, 0], ["Au", "3g", 0.6867, 0, 0.5], ["Ge", "3g", 0.3643, 0, 0.5]], "relaxed_in": "r²SCAN", "starting_structure": "a calculated one from the Alexandria database"}, "values": {"electron_phonon_coupling_lambda": null, "superconducting_temperature_K": null}, "ground_state": {"method": "r²SCAN", "program": "dft", "energy_above_hull_meV_per_atom": 26, "magnetic_order": "none"}, "notes_on_the_results": {"notes": ["No value is given. Its phonons are real at the calculated wavevectors but come out imaginary between them, as they do in a crystal that is nearly unstable, or on a mesh that is too coarse. There were 2 runs, in which the phonons' mesh, the k-points and the Fermi surface's mesh stood for supercells of the following widths. At 13, 27 and 80 Å, some phonons came out imaginary between the calculated wavevectors, and λ was 0.96. At 15, 31 and 92 Å, some phonons came out imaginary between the calculated wavevectors, and λ was 0.97. No larger mesh was tried, by our limits on a calculation's memory and time.", "The run's numbers follow all the same. They may be far off.", "Coupling: λ = 0.97, with 0.40 states per eV per atom at r²SCAN's Fermi level. The phonons that couple have a logarithmic mean of 5.8 meV and a root mean square of 9.8 meV, so λ⟨ω²⟩ = 94 meV². That product goes inversely as the mass of the atoms that move, so it weighs light atoms most, and compares the strength of scattering only between crystals of like masses. The highest phonon is 28.2 meV.", "Phonons under 5.3 meV give half of λ. By wavevector, the 39% of the zone that couples most strongly gives half. The three lowest of the 33 branches give 29%. By the atoms that move, Ca gives 0.07, Au gives 0.75 and Ge gives 0.15.", "Transition: the isotropic Eliashberg equations give 3.5 K with an assumed repulsion of μ* = 0.13 at the phonons' root mean square energy, 4.3 K with 0.10 and 2.9 K with 0.16. McMillan's formula gives 3.8 K, and Allen and Dynes's 4.1 K.", "The anisotropic equations, which let the gap vary over the Fermi surface as it can in a clean crystal, and follow the density of states away from the Fermi level, give 3.6 K. At a quarter of that temperature, the middle 90% of the states at the Fermi level have gaps of 0.54 to 0.66 meV, a spread of 19% of their mean.", "The coupling makes the electrons 1 + λ = 1.97 times as heavy, and with that their heat capacity over the temperature is γ = 20.44 mJ/(mol K²) per formula unit. The bands alone give a plasma energy of E = 3.9 eV and a Fermi speed of v = 0.55 × 10⁶ m/s, in the mean over directions. Without defects, the London penetration depth is then ħc√(1 + λ)/E = 71 nm. Mitrović's fit gives a superconducting gap of Δ = 0.581 meV for the isotropic transition, and so a coherence length of ħv/(πΔ(1 + λ)) = 100 nm.", "With an eighth of the points on the mesh for the Fermi surface, λ comes out within 1%, and the transition within 0.1 K. The full mesh's density of states is within 3% of the converged one. These numbers are from the run at 15, 31 and 92 Å. The usual correction of the interpolated phonons, from a finer mesh of k-points, couldn't be had, so they are interpolated plainly, which can put λ a fifth or more off."]}, "run_times": {"this_property": ["r²SCAN single point, 2 runs (11 atoms): 15 s (45 k-points) and 63 s (539 k-points) on 4 vCPUs (Intel Xeon).", "r²SCAN relaxation (11 atoms, 225 k-points, 4 steps): 10 s on 16 vCPUs (Intel Xeon).", "r²SCAN DFPT electron–phonon coupling with its ground state, Boltzmann resistivity and Eliashberg equations, 2 runs (11 atoms): 5.2 min (96 k-points, 12-point q-mesh, 2,592-point fine k- and q-mesh) and 6.8 min (128 k-points, 16-point q-mesh, 3,456-point fine k- and q-mesh) on 60 vCPUs (AMD EPYC).", "Together these used 12 vCPU-hours."]}}